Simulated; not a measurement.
{"property": "core-level binding energies and their shifts (XPS)", "surface": "bare Si(100), with buckled dimers (p(2×2))", "species": "EtSH (ethanethiol), after a reaction on the surface. It is split into C2H5S (bonded to the surface's Si) and H (bonded to the surface's Si). Within the adsorbate 1 S–H bond opened.", "structure_from": "r²SCAN+rVV10 in our DFT code relaxed it, after a search with a learned potential. That search was for the whole adsorbate and met this product on the way, so other products may lie lower, and the barrier to it wasn't calculated. In that functional it lies at -2.79 eV from the clean slab and the free adsorbate.", "series": ["Core levels of the products of the adsorption of H2S and the thiols, RSH, on bare Si(100), with buckled dimers (p(2×2)), changing the group R", "Core levels of the products of the adsorption of ethyl compounds, EtX, on bare Si(100), with buckled dimers (p(2×2)), changing the head group X", "Core levels of the products of the adsorption of EtSH on the bare (100) faces of group IV, changing the crystal", "Core levels of the products of the adsorption of EtSH on Si(100), changing how the surface is ended"], "slab": "The slab was cut from the bulk crystal, with 7 atomic layers and an H-capped back. The lowest 2 layers and their H are held. Here its cell has 56 Si, 22 H, 2 C and S in all, on 1.18 nm², which makes 0.85 of the added species per nm². The p(2×2) buckling stands in for the real face's closely related c(4×2).", "definition": "A binding energy is the energy that takes one electron out of that atom's core shell, with the other electrons relaxed and the nuclei held, as in the main line of an X-ray photoelectron spectrum (XPS). It counts from the clean face's vacuum level, with the substrate's own lines held where they are on the clean face, as spectra are aligned in practice. A measured spectrum counts from the sample's Fermi level, and so lies several eV lower, so it's the distances between the lines here, the substrate's included, that compare with one. A shift is this line less the other, so that a positive one is a higher binding energy. Its initial-state part is the change in the depth of the shell's Kohn–Sham level without a hole, and its final-state part is the rest, which is negative where the hole is better screened. Satellites, multiplets and vibrations are left out.", "method": "Plane-wave PAW DFT in VASP 6.6.1, in r²SCAN, HSE06 and PBEsol, all on that one structure, with a cutoff of 450 eV, real-space projectors, Gaussian smearing of 0.05 eV, a shifted 2×2 mesh, and the Coulomb kernel cut off across the vacuum. The PAW files are Si_GW, H, C and S_GW. Each energy is the difference of two self-consistent total energies, with and without the hole (ΔSCF). The hole is spherical and has no spin, and the rest of the core is frozen. The runs have no spin. The electron leaves the slab. Our own classical correction turns the thin slab, with a hole in every cell, into a thick solid with one hole. It treats the hole as a charge in a layered dielectric (after Komsa and Pasquarello, Phys. Rev. Lett. 110, 095505, 2013), whose permittivity is the slab's own answer to a field in r²SCAN. With a hole the bands' fillings are held, with few or no empty bands, so VASP's warnings of too few bands and of their order are expected. The energy is minimised until a step gains under 3 meV, or for at most 16 steps (twice, if those still gain over 30), in PBEsol from the ground state's orbitals, and then in each other functional from the last one's. That aims at the state which grows out of the ground state, though where the hole pulls an empty level down, electrons can drift into it. HSE06 took one point of that mesh, plus r²SCAN's change from there to the whole mesh. Charges are Bader's, from critic2, and count the hole's own. They're only a rough guide to a shift, since a hole makes its atom's basin swell, and the border between two atoms of one element moves easily. So a species' gain of Bader electrons overstates what the hole draws from the slab, most of all where its atom is bonded to the surface. A bond here is a distance within about 0.4 Å of the sum of two covalent radii.", "scale": "The calculation gives only differences, so each functional is made to match one measured line of each element, which no shift depends on: S 2p3/2 at 170.2 eV in H2S gas (as given by Jolly, 1980); C 1s at 290.84 eV in CH4 gas (as given by Wang and Chong, 2025); Si 2p3/2 at 107.1 eV in SiH4 gas (our estimate from the 107.3 eV that Ozaki et al., 2016 give for Si 2p, which we take for the doublet's centre).", "known_errors": "Our lab check was on bare and ended faces of Si, Ge, diamond and SiC, small organic molecules on Si and Ge, and bare III–V faces. r²SCAN missed 31 measured shifts between two lines of one element in one sample by 0.12 eV on average, or 25% of their mean size (HSE06 by 0.12 eV and PBEsol by 0.14 eV), and by 0.6 at most, and had the right sign in 24 of the 25 of 0.2 eV or more. It missed 6 distances between lines of unlike elements by 0.17 eV on average, or 0.06% (HSE06 by 0.16 eV and PBEsol by 0.24 eV), and by 0.3 at most. In a change of those from one species or surface to another it missed by 0.23 eV, or 25% of the changes' mean size. That met our own marks. It had no case like this one, with such a species on this sort of substrate, so these values' errors may be larger. On the molecules by which we chose the PAW files, r²SCAN's shifts differed on average from those of all-electron PySCF, whose whole core relaxes, by 0.29 eV for S (6%; 6 molecules; 0.05 eV in the final-state part alone), 0.05 eV for C (1%; 10 molecules; 0.03 eV in the final-state part alone) and 0.18 eV for Si (7%; 6 molecules; 0.11 eV in the final-state part alone). In tests on a few insulators and semiconductors, a line moved by 0.03 eV on average and 0.16 at most with the holes twice as far apart, at the same coverage (21 holes, in PBEsol); by 0.03 eV on average and 0.10 at most with a thicker slab (9 holes, in PBEsol); by 0.01 eV on average and 0.08 at most with a finer k-mesh (15 holes, in PBEsol); by 0.03 eV on average and 0.13 at most with a cutoff of 600 eV and exact projectors (9 holes, in r²SCAN). No shift of a surface species from a free molecule was checked against measurements, and such a one also has the error of the face's vacuum level. The lines are for this coverage, and include the field of the species in the other cells. In three PBEsol tests outside metals, a quarter of the coverage moved a line by 0.14 to 0.37 eV, or 14 to 27% of the species' change to the vacuum level. A line also depends on its structure: bonds 0.02 Å shorter moved one molecule's Hf 4f by 0.22 eV.", "substrate": {"about": "Its own lines are of a hole on one atom near the clean slab's middle, which is only 4 Å under its outermost atoms, moved by their initial-state shifts to the mean of that element's atoms there.", "binding_energy_eV": {"Si 2p3/2": {"r²SCAN": 104.24, "HSE06": 104.29, "PBEsol": 104.34}}, "standard_deviation_of_those_atoms'_levels_in_r²SCAN_eV": {"Si": 0.17}, "electronic_permittivity_in_the_slab's_middle_in_r²SCAN": 12.5, "change_of_the_vacuum_level_from_the_clean_face's_in_r²SCAN_eV": -0.34}, "lines": [{"line": "S 2p3/2", "atom": "S1", "which_is": "S in C2H5S, bonded to C, and to Si of the surface", "atoms_like_it_with_itself": 1, "bond_lengths_ang": {"C": [1.84], "surface Si": [2.14]}, "height_over_the_clean_face's_outermost_heavy_atom_ang": 1.6, "binding_energy_eV": {"r²SCAN": 167.19, "HSE06": 167.17, "PBEsol": 167.19}, "shifts": [{"from": "free EtSH's S bonded to H and C", "eV": {"r²SCAN": -1.98, "HSE06": -2.02, "PBEsol": -2.03}, "initial-state_part_in_r²SCAN_eV": 0.62, "final-state_part_in_r²SCAN_eV": -2.6}], "in_r²SCAN": {"bader_charge_without_and_with_the_hole_e": [-0.7, -0.42], "species'_gain_of_bader_electrons_with_the_hole": 0.33, "correction_for_the_hole's_images_already_included_eV": 2.72}}, {"line": "C 1s", "atom": "C2", "which_is": "C in C2H5S, bonded to 2 H, C and S", "atoms_like_it_with_itself": 1, "bond_lengths_ang": {"H": [1.09, 1.09], "C": [1.52], "S": [1.84]}, "height_over_the_clean_face's_outermost_heavy_atom_ang": 2.3, "binding_energy_eV": {"r²SCAN": 290.19, "HSE06": 290.19, "PBEsol": 290.13}, "shifts": [{"from": "free EtSH's C bonded to 2 H, C and S", "eV": {"r²SCAN": -1.35, "HSE06": -1.36, "PBEsol": -1.46}, "initial-state_part_in_r²SCAN_eV": 0.64, "final-state_part_in_r²SCAN_eV": -1.99}], "in_r²SCAN": {"bader_charge_without_and_with_the_hole_e": [-0.06, -1.06], "species'_gain_of_bader_electrons_with_the_hole": 0.25, "correction_for_the_hole's_images_already_included_eV": 2.87}}, {"line": "C 1s", "atom": "C3", "which_is": "C in C2H5S, bonded to 3 H and C", "atoms_like_it_with_itself": 1, "bond_lengths_ang": {"H": [1.09, 1.09, 1.09], "C": [1.52]}, "height_over_the_clean_face's_outermost_heavy_atom_ang": 3.7, "binding_energy_eV": {"r²SCAN": 290.07, "HSE06": 290.05, "PBEsol": 290.02}, "shifts": [{"from": "free EtSH's C bonded to 3 H and C", "eV": {"r²SCAN": -0.83, "HSE06": -0.86, "PBEsol": -0.89}, "initial-state_part_in_r²SCAN_eV": 0.53, "final-state_part_in_r²SCAN_eV": -1.36}], "in_r²SCAN": {"bader_charge_without_and_with_the_hole_e": [0.03, -1.07], "species'_gain_of_bader_electrons_with_the_hole": 0.18, "correction_for_the_hole's_images_already_included_eV": 3.24}}, {"line": "Si 2p3/2", "atom": "Si4", "which_is": "surface Si bonded to 3 Si, and to S of the species", "atoms_like_it_with_itself": 1, "bond_lengths_ang": {"Si": [2.35, 2.37, 2.41], "species S": [2.14]}, "height_over_the_clean_face's_outermost_heavy_atom_ang": -0.3, "binding_energy_eV": {"r²SCAN": 104.86, "HSE06": 104.93, "PBEsol": 104.9}, "shifts": [{"from": "the substrate's own line", "eV": {"r²SCAN": 0.62, "HSE06": 0.64, "PBEsol": 0.56}, "initial-state_part_in_r²SCAN_eV": 0.45, "final-state_part_in_r²SCAN_eV": 0.17}], "in_r²SCAN": {"bader_charge_without_and_with_the_hole_e": [0.76, -0.74], "correction_for_the_hole's_images_already_included_eV": 2.43}}, {"line": "Si 2p3/2", "atom": "Si5", "which_is": "surface Si bonded to H and 3 Si", "atoms_like_it_with_itself": 1, "bond_lengths_ang": {"H": [1.49], "Si": [2.36, 2.36, 2.41]}, "height_over_the_clean_face's_outermost_heavy_atom_ang": -0.3, "binding_energy_eV": {"r²SCAN": 104.3, "HSE06": 104.35, "PBEsol": 104.37}, "shifts": [{"from": "the substrate's own line", "eV": {"r²SCAN": 0.06, "HSE06": 0.06, "PBEsol": 0.03}, "initial-state_part_in_r²SCAN_eV": -0.18, "final-state_part_in_r²SCAN_eV": 0.24}], "in_r²SCAN": {"bader_charge_without_and_with_the_hole_e": [0.68, -0.7], "correction_for_the_hole's_images_already_included_eV": 2.39}}], "agreement_of_the_functionals": {"shifts_whose_sign_they_agree_on": 4, "shifts_whose_sign_they_disagree_on": 0, "other_shifts_within_0.1_eV_of_zero_in_one_or_more": 1, "their_mean_span": "0.06 eV, or 7% of the shifts' mean size"}, "clean_face's_top_atoms'_binding_energies_in_r²SCAN_eV": ["Si bonded to 3 Si, 0.0 Å deep: 103.74", "Si bonded to 4 Si, 1.5 Å deep: 104.27", "Si bonded to 3 Si, 0.7 Å deep: 104.46"], "structure": {"about": "In Å, with z along the outward normal. The atoms with lines are numbered, and the rest of the species and the slab's nearest atoms follow.", "cell_ang": [[10.872, 0.0, 0.0], [0.0, 10.872, 0.0], [0.0, 0.0, 24.0]], "atoms": ["S1 0.00 0.00 0.00", "C2 -1.49 -0.79 0.72", "C3 -1.18 -1.30 2.11", "Si4 -0.75 0.62 -1.90", "Si5 -2.46 2.31 -1.90", "H -2.06 -1.78 2.53", "H -0.37 -2.03 2.09", "H -0.88 -0.49 2.77", "H -1.79 -1.61 0.06", "H -2.30 -0.06 0.73", "H -2.80 2.65 -0.49", "Si 1.06 1.48 -3.14", "Si -1.45 4.10 -3.08", "Si -4.24 1.31 -3.08", "Si -1.62 -1.19 -3.16", "Si -3.68 -1.94 -2.36", "Si -0.24 2.81 -4.63", "Si -2.95 0.11 -4.63"]}, "run_times": ["the ground state of a slab in VASP, in PBEsol and then r²SCAN, with its answer to a field (81 atoms): 379 s on 16 vCPUs (AMD EPYC).", "the ground state of a slab in VASP, in PBEsol and then r²SCAN and then HSE06 (81 atoms): 412 s on 16 vCPUs (AMD EPYC).", "a core hole of a slab in VASP, in PBEsol and then r²SCAN, 5 runs (81 atoms): 196 to 238 s each on 16 vCPUs (AMD EPYC).", "a core hole of a slab in VASP, in PBEsol and then r²SCAN and then HSE06, 5 runs (81 atoms): 309 to 347 s each on 16 vCPUs (AMD EPYC, Intel Xeon)."]}